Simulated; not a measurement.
{"material": "amorphous Si₀.₇Mg₀.₃O₁.₇ on monolayer MoS₂", "family": "amorphous insulators on monolayer channels", "design": {"channel": "MoS2", "host": "Si", "guest": "Mg", "share": 0.3, "nitrogen": 0}, "what": "one periodic stack of amorphous Si₀.₇Mg₀.₃O₁.₇ and monolayer MoS₂, with two interfaces", "formula": "Mg15Mo12H8O89S24Si35", "method": "A stack is periodic, with one perfect trigonal prismatic sheet of 12 formula units between the two faces of a film of the insulator. The film was melted and quenched alone by the learned potential PET-MAD, with every mass set to 25 u, and four hydrogens on each face, which extra anions balance (two H₂O in an oxide). Restraints kept it within 21 Å, the anions apart, and each hydrogen on an anion near its face. That potential, with D3's dispersion, laid the sheet on the film and set the stack's height. Then r²SCAN+rVV10 relaxed its atoms for up to about eight steps at Γ, and r²SCAN at one other k-point lined up the sheet and the film's middle by the potentials at their atoms. The insulator's edges are medians over 6 cells of the glass alone, which PET-MAD quenched and r²SCAN relaxed. They are from PBE0 with 1/ε∞ of exact exchange, in one snapshot of PET-MAD's zero-point and 300 K vibrations. The sheet is cut from the 2H crystal, as r²SCAN+rVV10 relaxes that. Its edges are the free sheet's in HSE06, each moved as spin–orbit coupling moves r²SCAN's. The code is our DFT code, but for the crystal, the spin–orbit shifts and the glass's ε∞, which are VASP's.", "check_against_measurements": {"summary": "This method failed its check, against 20 barriers for holes by photoemission on MoS₂ and WS₂ of one or more layers. A change of insulator was 1.31 eV off (root mean square), where 0.5 was allowed and predicting no change gives 1.28. The values were 1.0 eV off, and the worst, one each of TiO₂ and ZnO, 2.5 eV. Three changes of channel on silica were 0.95 eV off, against 0.57. Six conduction edges by internal photoemission were from 0.4 eV too low to 1.4 eV too high. These figures are from before hydrogen was tethered to the anions in the melt. The channel's gap, which the barrier for electrons subtracts, is unchecked, as are the density, the permittivity and the bonds.", "properties": {}}, "caveats": ["The barriers rest on the dipoles of the film's faces, which the potential and the assumed amount of hydrogen set, and the standard errors leave that out. The potential feels no long-range field, and nothing keeps a film unpolarised. So a stack's barriers are for the film's middle, between faces whose own can differ by 2 eV. An insulator that is grown on a sheet may meet it quite differently, and its screening of the sheet's gap isn't included.", "A stack has a gap if r²SCAN gives it over 0.3 eV at its one k-point. The others are averaged in, and the mean is unsound if they are the majority.", "By our own rule, a cell is partly crystallised if its cations' strongest Bragg peak is over half a perfect crystal's. Glassy ones have 0.15 to 0.4 of it, and some lie between.", "The hybrid's gaps of these glasses can miss those of real films by about 2 eV either way. Silica's is 9.9 eV against a measured 8.9 (Afanas'ev and Stesmans, 2000).", "The quick quench leaves defects in some films, such as molecules of water, or silicon with under four anions."], "against_photoemission": "This very pair wasn't compared. In the check's SiO₂ on monolayer MoS₂, the insulator's conduction edge over the channel's valence edge is 1.41 eV above one group's measured value. In the check's SiO₂ on multilayer MoS₂, the insulator's conduction edge over the channel's valence edge is 0.97 eV above one group's measured value. This design may miss by another amount.", "this_stack": {"electron_barrier_ev": 1.776, "hole_barrier_ev": 4.579, "r2scan_gap_at_one_k_point_ev": 2.122}, "mean_of_all_stacks": {"electron_barrier_ev": 2.945, "hole_barrier_ev": 3.411, "percent_with_a_gap": 100.0}, "partly_crystallised": false, "strongest_bragg_peak_of_the_cations": 0.249, "closest_pair_across_without_hydrogen": {"atoms": "S–O", "angstrom": 2.82}, "hydrogens_on_no_anion": 0, "oxygens_with_two_or_more_hydrogens": 0, "silicons_with_under_four_anions": 0, "quench_ps": 14.1, "structure_from_learned_potential": {"lattice_angstrom": [[11.0, 0.0, 0.0], [-5.5, 9.526, 0.0], [0.0, 0.0, 27.795]], "sites_fractional": [["Mo", 0.156, 0.6459, 0.0527], ["S", 0.8212, 0.3101, 0.9967], ["S", 0.8232, 0.3134, 0.1085], ["Mo", 0.3229, 0.98, 0.0526], ["S", 0.9888, 0.6459, 0.9971], ["S", 0.987, 0.6439, 0.1075], ["Mo", 0.1568, 0.1483, 0.0515], ["S", 0.8225, 0.8137, 0.9964], ["S", 0.8233, 0.8132, 0.1084], ["Mo", 0.323, 0.4799, 0.0524], ["S", 0.9886, 0.1462, 0.9962], ["S", 0.9909, 0.1468, 0.1082], ["Mo", 0.49, 0.813, 0.053], ["S", 0.1565, 0.4806, 0.9968], ["S", 0.1562, 0.4796, 0.1085], ["Mo", 0.489, 0.3134, 0.0523], ["S", 0.1568, 0.9802, 0.9962], ["S", 0.1564, 0.9829, 0.1072], ["Mo", 0.656, 0.6468, 0.0523], ["S", 0.3236, 0.315, 0.996], ["S", 0.3223, 0.3132, 0.1081], ["Mo", 0.8231, 0.9799, 0.0526], ["S", 0.4893, 0.6471, 0.9965], ["S", 0.4892, 0.6458, 0.1085], ["Mo", 0.6562, 0.1457, 0.0531], ["S", 0.3239, 0.8131, 0.9972], ["S", 0.322, 0.8134, 0.1088], ["Mo", 0.8214, 0.4777, 0.0519], ["S", 0.4903, 0.1462, 0.9969], ["S", 0.4891, 0.1471, 0.1086], ["Mo", 0.989, 0.8134, 0.0523], ["S", 0.6556, 0.48, 0.9961], ["S", 0.6565, 0.4799, 0.108], ["Mo", 0.9895, 0.3125, 0.0524], ["S", 0.6562, 0.9798, 0.9971], ["S", 0.6571, 0.98, 0.1089], ["O", 0.3768, 0.7769, 0.6958], ["Mg", 0.5113, 0.4705, 0.4353], ["Si", 0.1611, 0.6312, 0.2949], ["O", 0.3991, 0.5291, 0.4777], ["O", 0.8647, 0.8022, 0.8103], ["O", 0.757, 0.6836, 0.6109], ["O", 0.1192, 0.074, 0.7959], ["Si", 0.1531, 0.0025, 0.2862], ["Si", 0.0488, 0.6695, 0.3873], ["Si", 0.8511, 0.7276, 0.5618], ["Si", 0.1752, 0.5843, 0.567], ["O", 0.6452, 0.0053, 0.399], ["Si", 0.2202, 0.9972, 0.3984], ["O", 0.8746, 0.0073, 0.7555], ["O", 0.9379, 0.3463, 0.8179], ["O", 0.5391, 0.7313, 0.3153], ["Si", 0.5202, 0.5498, 0.7136], ["Si", 0.4607, 0.6883, 0.8482], ["O", 0.8446, 0.4777, 0.7621], ["O", 0.4446, 0.333, 0.3862], ["O", 0.2361, 0.7001, 0.5249], ["O", 0.0046, 0.0527, 0.5056], ["O", 0.5479, 0.7738, 0.224], ["O", 0.2451, 0.159, 0.6123], ["Si", 0.9906, 0.7257, 0.238], ["Si", 0.8457, 0.934, 0.4915], ["O", 0.6579, 0.5667, 0.302], ["O", 0.0905, 0.195, 0.6861], ["Mg", 0.7285, 0.3765, 0.3215], ["Si", 0.8186, 0.7646, 0.3962], ["O", 0.3901, 0.0739, 0.407], ["Si", 0.9632, 0.9418, 0.7817], ["O", 0.8266, 0.2614, 0.3183], ["O", 0.0784, 0.8117, 0.1906], ["O", 0.6209, 0.1392, 0.4767], ["O", 0.924, 0.5037, 0.3553], ["O", 0.8649, 0.3708, 0.4644], ["Mg", 0.6595, 0.082, 0.3374], ["O", 0.2523, 0.4895, 0.5556], ["Si", 0.6494, 0.6869, 0.333], ["Si", 0.7525, 0.052, 0.7519], ["O", 0.805, 0.8239, 0.3436], ["O", 0.216, 0.3748, 0.8001], ["O", 0.5393, 0.1887, 0.3285], ["O", 0.1846, 0.0094, 0.3441], ["O", 0.6244, 0.7759, 0.8607], ["O", 0.0865, 0.5879, 0.4298], ["Mg", 0.789, 0.6152, 0.7766], ["O", 0.5439, 0.9697, 0.2816], ["Mg", 0.2327, 0.9813, 0.78], ["O", 0.1068, 0.7316, 0.6853], ["O", 0.2329, 0.6658, 0.618], ["O", 0.0513, 0.9391, 0.6561], ["O", 0.123, 0.389, 0.8856], ["O", 0.5645, 0.7021, 0.6869], ["O", 0.0899, 0.1054, 0.2744], ["O", 0.5501, 0.896, 0.6217], ["O", 0.0082, 0.4823, 0.5744], ["Si", 0.3882, 0.0682, 0.6858], ["Mg", 0.6528, 0.099, 0.6386], ["O", 0.1365, 0.6022, 0.836], ["O", 0.6609, 0.2988, 0.4004], ["Mg", 0.4854, 0.1307, 0.2633], ["O", 0.645, 0.3595, 0.2547], ["O", 0.7926, 0.8168, 0.5331], ["O", 0.2844, 0.1361, 0.7006], ["O", 0.2634, 0.2495, 0.875], ["O", 0.8476, 0.6839, 0.6952], ["Mg", 0.9814, 0.2893, 0.683], ["O", 0.3809, 0.756, 0.8803], ["O", 0.1595, 0.7188, 0.342], ["O", 0.1106, 0.4678, 0.3092], ["Si", 0.9181, 0.3861, 0.7632], ["O", 0.4132, 0.6979, 0.7927], ["Si", 0.4871, 0.8046, 0.274], ["Mg", 0.2138, 0.2585, 0.7492], ["O", 0.0483, 0.6227, 0.2557], ["O", 0.1137, 0.393, 0.4778], ["Si", 0.2535, 0.4124, 0.5041], ["O", 0.6234, 0.38, 0.4807], ["O", 0.0454, 0.8763, 0.7444], ["O", 0.6608, 0.9801, 0.7006], ["O", 0.3175, 0.7098, 0.2731], ["O", 0.3931, 0.0078, 0.7372], ["O", 0.7305, 0.3299, 0.5594], ["O", 0.1477, 0.7713, 0.902], ["O", 0.7953, 0.5824, 0.5318], ["Mg", 0.1809, 0.9669, 0.5827], ["O", 0.0134, 0.7976, 0.5714], ["Si", 0.9684, 0.3833, 0.3418], ["Si", 0.2562, 0.7739, 0.6601], ["O", 0.2541, 0.2662, 0.5052], ["O", 0.3519, 0.4501, 0.7153], ["Si", 0.6986, 0.2955, 0.4563], ["O", 0.8474, 0.2624, 0.6302], ["Si", 0.2508, 0.3831, 0.8567], ["Mg", 0.4556, 0.3084, 0.6256], ["Si", 0.6638, 0.4253, 0.538], ["Si", 0.8555, 0.3918, 0.5995], ["O", 0.0628, 0.4455, 0.7303], ["O", 0.7303, 0.9815, 0.4874], ["Si", 0.1657, 0.1, 0.4897], ["Si", 0.6124, 0.9963, 0.4545], ["O", 0.305, 0.9382, 0.6439], ["O", 0.0066, 0.3351, 0.3924], ["O", 0.2883, 0.0367, 0.2546], ["Si", 0.667, 0.5133, 0.2458], ["Si", 0.7477, 0.5779, 0.652], ["O", 0.1634, 0.0791, 0.4321], ["Mg", 0.2676, 0.8594, 0.4813], ["O", 0.5235, 0.1789, 0.6561], ["Si", 0.018, 0.4214, 0.4411], ["O", 0.0215, 0.8426, 0.2785], ["O", 0.9307, 0.4684, 0.8998], ["Si", 0.4946, 0.2222, 0.3801], ["O", 0.6023, 0.5646, 0.7612], ["Si", 0.0117, 0.8049, 0.6921], ["O", 0.5468, 0.5144, 0.2129], ["O", 0.5347, 0.4039, 0.5682], ["O", 0.5843, 0.4809, 0.6705], ["O", 0.4574, 0.8715, 0.4712], ["Si", 0.1567, 0.1111, 0.6614], ["Mg", 0.2594, 0.5365, 0.7585], ["O", 0.163, 0.8381, 0.4188], ["Si", 0.0297, 0.4492, 0.8611], ["Mg", 0.4494, 0.894, 0.7799], ["Si", 0.5416, 0.8306, 0.6734], ["O", 0.9138, 0.6941, 0.3953], ["Si", 0.2427, 0.7567, 0.8598], ["O", 0.2888, 0.8768, 0.8195], ["O", 0.8243, 0.6281, 0.2267], ["O", 0.644, 0.0104, 0.7934], ["Mg", 0.413, 0.7037, 0.5033], ["O", 0.6437, 0.6384, 0.3926], ["O", 0.8521, 0.8652, 0.4407], ["O", 0.8177, 0.4856, 0.6357], ["O", 0.2313, 0.0107, 0.5142], ["O", 0.397, 0.5267, 0.8666], ["O", 0.834, 0.2217, 0.7361], ["H", 0.5753, 0.8406, 0.1981], ["H", 0.5442, 0.6013, 0.211], ["H", 0.1638, 0.8964, 0.2004], ["H", 0.1569, 0.202, 0.268], ["H", 0.1804, 0.8597, 0.9181], ["H", 0.6988, 0.7802, 0.8405], ["H", 0.9695, 0.5622, 0.9126], ["H", 0.1945, 0.1654, 0.8584]]}, "structure_after_r2scan": {"lattice_angstrom": [[11.0, 0.0, 0.0], [-5.5, 9.526, 0.0], [0.0, 0.0, 27.795]], "sites_fractional": [["Mo", 0.1539, 0.6446, 0.0527], ["S", 0.8189, 0.3083, 0.9962], ["S", 0.821, 0.3113, 0.1087], ["Mo", 0.3212, 0.9784, 0.0524], ["S", 0.9863, 0.6436, 0.9967], ["S", 0.9843, 0.6418, 0.1077], ["Mo", 0.1547, 0.1465, 0.0511], ["S", 0.8207, 0.8115, 0.996], ["S", 0.8214, 0.8111, 0.1087], ["Mo", 0.3209, 0.4785, 0.0523], ["S", 0.9863, 0.145, 0.9956], ["S", 0.9888, 0.1454, 0.1081], ["Mo", 0.4877, 0.8112, 0.0529], ["S", 0.1542, 0.4793, 0.9964], ["S", 0.1539, 0.4778, 0.1087], ["Mo", 0.487, 0.3116, 0.0521], ["S", 0.1547, 0.9777, 0.9956], ["S", 0.1545, 0.9813, 0.107], ["Mo", 0.6545, 0.6447, 0.0523], ["S", 0.322, 0.3137, 0.9955], ["S", 0.3201, 0.3112, 0.1081], ["Mo", 0.8212, 0.9779, 0.0524], ["S", 0.4879, 0.6456, 0.9962], ["S", 0.4877, 0.6439, 0.1086], ["Mo", 0.6539, 0.1439, 0.053], ["S", 0.322, 0.8113, 0.997], ["S", 0.3202, 0.8116, 0.1091], ["Mo", 0.8192, 0.4758, 0.0518], ["S", 0.4881, 0.1445, 0.9963], ["S", 0.487, 0.1452, 0.1089], ["Mo", 0.9871, 0.8113, 0.0522], ["S", 0.6534, 0.4778, 0.9956], ["S", 0.6543, 0.4772, 0.1081], ["Mo", 0.9871, 0.3114, 0.0522], ["S", 0.6537, 0.9775, 0.9966], ["S", 0.6547, 0.9773, 0.1092], ["O", 0.3783, 0.7784, 0.6958], ["Mg", 0.5109, 0.4723, 0.4355], ["Si", 0.1623, 0.6318, 0.2945], ["O", 0.4003, 0.531, 0.4787], ["O", 0.8664, 0.8026, 0.8101], ["O", 0.7565, 0.6839, 0.6106], ["O", 0.1201, 0.0747, 0.7958], ["Si", 0.1528, 0.0036, 0.2866], ["Si", 0.05, 0.6702, 0.3871], ["Si", 0.8509, 0.728, 0.5615], ["Si", 0.1757, 0.5846, 0.5673], ["O", 0.6467, 0.0082, 0.399], ["Si", 0.2216, 0.9985, 0.3985], ["O", 0.8761, 0.0079, 0.755], ["O", 0.9371, 0.3458, 0.8175], ["O", 0.5398, 0.7344, 0.3168], ["Si", 0.5209, 0.5507, 0.7132], ["Si", 0.4614, 0.6872, 0.8481], ["O", 0.8434, 0.4767, 0.7612], ["O", 0.4463, 0.3342, 0.3868], ["O", 0.238, 0.7006, 0.5254], ["O", 0.0057, 0.0535, 0.506], ["O", 0.5518, 0.7751, 0.2251], ["O", 0.2454, 0.159, 0.6119], ["Si", 0.9911, 0.7272, 0.2385], ["Si", 0.8471, 0.935, 0.4913], ["O", 0.6555, 0.5674, 0.3023], ["O", 0.0913, 0.1957, 0.6858], ["Mg", 0.7287, 0.377, 0.3216], ["Si", 0.8202, 0.7655, 0.396], ["O", 0.3913, 0.0755, 0.408], ["Si", 0.9642, 0.9426, 0.7816], ["O", 0.8264, 0.2623, 0.3185], ["O", 0.0726, 0.8131, 0.1906], ["O", 0.6218, 0.1403, 0.4769], ["O", 0.9251, 0.5048, 0.3557], ["O", 0.866, 0.3715, 0.4649], ["Mg", 0.6587, 0.0819, 0.3369], ["O", 0.2513, 0.488, 0.5566], ["Si", 0.6501, 0.6888, 0.3333], ["Si", 0.7536, 0.0525, 0.752], ["O", 0.8067, 0.8247, 0.3436], ["O", 0.2155, 0.3739, 0.7998], ["O", 0.5388, 0.1884, 0.3289], ["O", 0.1871, 0.0109, 0.3443], ["O", 0.6253, 0.7745, 0.8604], ["O", 0.0874, 0.5893, 0.4301], ["Mg", 0.789, 0.6139, 0.7778], ["O", 0.5429, 0.9698, 0.2819], ["Mg", 0.2336, 0.981, 0.7811], ["O", 0.1082, 0.7326, 0.6854], ["O", 0.2338, 0.6661, 0.6184], ["O", 0.052, 0.9395, 0.656], ["O", 0.1215, 0.3878, 0.8851], ["O", 0.5648, 0.7022, 0.6859], ["O", 0.0864, 0.1046, 0.2767], ["O", 0.5506, 0.8976, 0.6216], ["O", 0.0085, 0.4838, 0.5742], ["Si", 0.3888, 0.0688, 0.6862], ["Mg", 0.6538, 0.1007, 0.6392], ["O", 0.1378, 0.6008, 0.8353], ["O", 0.6623, 0.2993, 0.4004], ["Mg", 0.4856, 0.1362, 0.2628], ["O", 0.6434, 0.3597, 0.2555], ["O", 0.7921, 0.8172, 0.5328], ["O", 0.2854, 0.1373, 0.7001], ["O", 0.2637, 0.2493, 0.8746], ["O", 0.8488, 0.6855, 0.6948], ["Mg", 0.9832, 0.291, 0.6827], ["O", 0.3823, 0.7559, 0.8797], ["O", 0.161, 0.7191, 0.3419], ["O", 0.1101, 0.4682, 0.3092], ["Si", 0.9177, 0.3858, 0.7629], ["O", 0.4155, 0.6979, 0.7923], ["Si", 0.4882, 0.8053, 0.2741], ["Mg", 0.2146, 0.2579, 0.7492], ["O", 0.0514, 0.6254, 0.2552], ["O", 0.1154, 0.3955, 0.478], ["Si", 0.2543, 0.4135, 0.5046], ["O", 0.6241, 0.3802, 0.4808], ["O", 0.0468, 0.8773, 0.7444], ["O", 0.6626, 0.9801, 0.7006], ["O", 0.3191, 0.7077, 0.2733], ["O", 0.3931, 0.0079, 0.7374], ["O", 0.7313, 0.3305, 0.5594], ["O", 0.1474, 0.77, 0.9012], ["O", 0.7949, 0.5829, 0.5315], ["Mg", 0.1818, 0.9674, 0.5825], ["O", 0.0133, 0.7981, 0.5711], ["Si", 0.9687, 0.3838, 0.3418], ["Si", 0.2577, 0.7752, 0.6603], ["O", 0.2546, 0.2672, 0.5052], ["O", 0.3527, 0.4505, 0.7149], ["Si", 0.6998, 0.2965, 0.4563], ["O", 0.8482, 0.2636, 0.6302], ["Si", 0.2494, 0.382, 0.8566], ["Mg", 0.4558, 0.3089, 0.6259], ["Si", 0.6642, 0.4254, 0.538], ["Si", 0.8559, 0.3926, 0.5994], ["O", 0.0631, 0.4459, 0.7303], ["O", 0.7324, 0.9835, 0.487], ["Si", 0.1666, 0.1008, 0.4896], ["Si", 0.6138, 0.9981, 0.4544], ["O", 0.3058, 0.9392, 0.6441], ["O", 0.007, 0.3365, 0.3926], ["O", 0.2876, 0.0407, 0.2546], ["Si", 0.6661, 0.5139, 0.2462], ["Si", 0.7487, 0.5792, 0.6519], ["O", 0.1638, 0.0801, 0.432], ["Mg", 0.2678, 0.8586, 0.4809], ["O", 0.5239, 0.1792, 0.6563], ["Si", 0.0189, 0.4228, 0.4412], ["O", 0.0233, 0.8423, 0.2799], ["O", 0.928, 0.4679, 0.8983], ["Si", 0.4953, 0.2229, 0.3804], ["O", 0.6042, 0.5668, 0.7606], ["Si", 0.0127, 0.8057, 0.6921], ["O", 0.5461, 0.5131, 0.2129], ["O", 0.5351, 0.4035, 0.5684], ["O", 0.5856, 0.4818, 0.6704], ["O", 0.4592, 0.873, 0.4713], ["Si", 0.1572, 0.1114, 0.6611], ["Mg", 0.259, 0.5362, 0.759], ["O", 0.1638, 0.8389, 0.4187], ["Si", 0.0289, 0.4486, 0.8608], ["Mg", 0.451, 0.8939, 0.7803], ["Si", 0.5425, 0.8316, 0.6733], ["O", 0.915, 0.6947, 0.3955], ["Si", 0.243, 0.7549, 0.8597], ["O", 0.289, 0.8741, 0.819], ["O", 0.8243, 0.6282, 0.2287], ["O", 0.6452, 0.0113, 0.7933], ["Mg", 0.4159, 0.7062, 0.504], ["O", 0.645, 0.6401, 0.393], ["O", 0.8542, 0.8659, 0.4408], ["O", 0.8194, 0.4877, 0.6353], ["O", 0.2323, 0.0114, 0.514], ["O", 0.3961, 0.5255, 0.8662], ["O", 0.8345, 0.2217, 0.7357], ["H", 0.5828, 0.8423, 0.1992], ["H", 0.5438, 0.5998, 0.2091], ["H", 0.1583, 0.8992, 0.1987], ["H", 0.1478, 0.1962, 0.2638], ["H", 0.1833, 0.8519, 0.9213], ["H", 0.7005, 0.7792, 0.8406], ["H", 0.9671, 0.5581, 0.9141], ["H", 0.1936, 0.1639, 0.8591]]}, "definitions": "The barrier for holes is the channel's valence edge less the insulator's, and that for electrons is the insulator's conduction edge less the channel's. By our own rule, the glass's valence edge passes over one filled level for every 20 anions, which in oxides usually puts it 0.2 to 0.7 eV under the highest, and with nitrogen can put it further. Its conduction edge passes over up to as many empty levels that are spread over fewer than ten atoms.", "run_times": ["r²SCAN and HSE06 on the channel in our DFT code, 2 runs (3 to 12 atoms): 8 to 30 s each on 16 vCPUs (AMD EPYC, Intel Xeon).", "melt, quench and vibrations of the glass with PET-MAD, 6 runs (119 atoms): 2,478 to 2,575 s each on 4 vCPUs (AMD EPYC).", "r²SCAN relaxation of the glass in our DFT code, 6 runs (119 atoms): 84 to 289 s each on 16 vCPUs (AMD EPYC).", "levels of the glass in our DFT code, once with HSE06 and twice with dielectric-dependent PBE0, 6 runs (119 atoms): 257 to 471 s each on 16 vCPUs (AMD EPYC, Intel Xeon).", "melt and quench of the film with PET-MAD, 16 runs (147 atoms): 1,114 to 2,959 s each on 4 vCPUs (AMD EPYC, Intel Xeon).", "relaxation of the sheet on the film with PET-MAD and D3, 16 runs (183 atoms): 528 to 905 s each on 4 vCPUs (AMD EPYC).", "r²SCAN+rVV10 relaxation of the stack in our DFT code, 16 runs (183 atoms): 61 to 139 s each on 16 vCPUs (AMD EPYC)."]}